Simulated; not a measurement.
{"formula": "CsLiSO4", "space_group": "Pnma", "property": "point defect", "of": {"defect": "interstitial H"}, "method": {"name": "r²SCAN supercell at one k-point, searched from several starting structures in PBEsol, corrected for its size, and set against HSE06's band edges", "program": "VASP 6.6.1, with our DFT code for the band edges and the permittivity, and pydefect 0.10.1 for the correction", "known_error": "Hydrogen's levels were 0.07 eV from measured ones on average in eight semiconductors, though in wide gaps it came out deep where a shallow state is also seen; formation energies were 0.5 eV off for Schottky and Frenkel pairs, nearly all in halides, and a like calculation of neutral oxygen vacancies was 0.8 eV off."}, "notes": ["Only its likeliest places were calculated, so a lower one may have been missed. Only the nearest neighbours are listed, so longer bonds may be left out. HSE06 often makes so wide a gap too narrow, by a few tenths of an eV or, in the widest, by over 2 eV, so levels may lie further from one edge or both than is given, and one just inside the true gap may be missed. The edges' error also passes into the formation energies of charged states, and of those with a shallow or localised carrier.", "The remaining notes are on the crystal's structure and ground state.", "The gap in r²SCAN is typically 20 to 30% too narrow, by our tests."], "caution": "Some of these results are doubtful; see the notes after them.", "values": {"host_band_gap_eV": 7.13, "stable_charges": [1, -1], "transition_levels": [{"charges": "+1/-1", "above_valence_band_eV": 4.52, "below_conduction_band_eV": 2.6}], "formation_energy_with_fermi_level_at_valence_band_top_eV": {"+1": -1.98, "0": 3.06, "-1": 7.06}, "formation_energy_with_fermi_level_in_mid_gap_eV": 1.58, "growth_for_these_energies": {"favours_the_defect": "most", "chemical_potentials_from_elements_at_0_K_eV": {"H": -0.71}, "in_equilibrium_with": ["H₂ gas at 1000 K and 1 bar"]}}, "structure": {"cell": {"a": 8.659, "b": 5.456, "c": 9.567}, "sites": [["Cs", "4c", 0.0034, 0.25, 0.2184], ["Li", "4c", 0.3204, 0.25, 0.9171], ["S", "4c", 0.2091, 0.25, 0.5798], ["O", "4c", 0.0391, 0.25, 0.5783], ["O", "4c", 0.2653, 0.25, 0.7255], ["O", "8d", 0.2316, 0.5291, 0.0071]], "relaxed_in": "r²SCAN", "starting_structure": "a measured one from the Crystallography Open Database"}, "ground_state": {"method": "r²SCAN", "program": "our DFT code", "energy_above_hull_meV_per_atom": 0, "magnetic_order": "none"}, "notes_on_the_results": {"notes": ["The perfect crystal gains by a distortion that a defect or a carrier set off in another calculation, so it is probably unstable at 0 K, and these numbers are for the undistorted form.", "Charges from +1 to −1 were calculated, in a supercell of 56 atoms whose images lie 10.2 Å apart. There, at one mean-value k-point, away from Γ, VASP relaxed eleven defect structures with PBEsol, and then, with r²SCAN, the best at each charge that the defect held. A relaxation stops, often at its first step in the second functional, once it is predicted to gain under 4 meV more in the first or 8 meV in the second, and that gain is counted. One that runs out of steps may have up to 50 meV left. The size correction (after Kumagai and Oba) uses a static permittivity taken as 6.2 to 8.7 by axis. In our DFT code's perturbation theory with r²SCAN a polar vibration is imaginary, at 39i cm⁻¹, so the crystal has no static permittivity of its own, and that vibration is taken as real and very soft.", "Aligned by the mean electrostatic potential, HSE06's valence-band top lies 0.84 eV below r²SCAN's, and its conduction-band bottom 0.18 eV above r²SCAN's, whose gap is 6.11 eV with the supercell's settings. Unless it is said below, a deep level stays put while those edges move, so its depth changes by that edge's shift.", "The level (+1/−1) takes more than one electron at once (negative U), and there the charge 0 lies 0.52 eV higher.", "At a charge of +1, it has 2 O at 1.13 to 1.28 Å. At a charge of −1, it has 1 Li at 1.77 Å, and one Li atom has moved 0.7 Å towards it.", "H₂ is taken as no richer than at 1000 K and 1 bar, and all else is at 0 K. Steam and hydrogen's other gaseous compounds are counted only as solids at 0 K, so in a crystal that hydrogen reduces easily the true formation energy is higher. With the Fermi level less than 1.98 eV above the valence-band top, or less than 0.06 eV below the conduction-band bottom, its energy is below zero, so it would form until it had pushed the Fermi level back.", "Another form of this crystal is 1 meV per atom lower, so this one may be unstable to a distortion that this supercell can't hold."]}, "run_times": {"this_property": ["Our DFT code, r²SCAN single point (28 atoms, 24 k-points): 15 s on 4 vCPUs (AMD EPYC).", "Our DFT code, HSE06 single point (28 atoms, 18 k-points): 75 s on 16 vCPUs (AMD EPYC).", "Our DFT code, r²SCAN single point with band energies (28 atoms, 54 k-points, bands at 4 k-points): 20 s on 4 vCPUs (AMD EPYC).", "Our DFT code, r²SCAN DFPT Γ-point phonons, permittivity and Born charges with their ground state (28 atoms, 24 k-points, further k-points of its own for the field's response): 76 s on 16 vCPUs (AMD EPYC).", "pydefect, finite-size charge corrections, 11 runs: 2 to 3 s each on 4 vCPUs (AMD EPYC), summing to 27 s.", "Its runs, timed or not, include those on the perfect crystal, and any on an element, but not those behind its hull of competing phases."]}}